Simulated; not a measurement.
{"formula": "PdIn3Sn", "space_group": "C2/m", "property": "Bader charges", "method": {"name": "r²SCAN, with Bader's analysis of the density", "program": "our DFT code", "known_error": "In our tests on over 100 crystals, our DFT code's and VASP's mean charges of an element differed by 0.01 e in the median, and by about 0.3 e at most, in perchlorates, where our DFT code's match a calculation with all the electrons."}, "notes": ["A Bader charge is not an oxidation state: in a salt it's usually smaller, and in an alloy it also counts how the atoms share the space.", "Our own script averages the atoms' charges, and gives any maximum of the density on a bond between two like atoms of a non-metal or metalloid to those atoms.", "Electrons between the atoms, as in an electride, count as an atom's unless the density has a maximum there.", "The values leave out spin–orbit coupling.", "The remaining notes are on the crystal's structure and ground state.", "r²SCAN puts grey tin, the reference for Sn, about 0.1 eV per atom too far below white tin, the metal (against the real difference in Mehl et al., arXiv:2010.07168). So a metal's formation energy can be about 0.1 eV too high for each Sn atom, as our fit to measured intermetallics also finds, with a wide scatter. That changes its energy above the hull only where elemental Sn is a competing phase."], "values": {"mean_charges_e": {"Pd": -0.89, "In": 0.26, "Sn": 0.12}, "mean_basin_volumes_Å3": {"Pd": 21.4, "In": 24.3, "Sn": 27.4}}, "structure": {"cell": {"a": 11.084, "b": 8.707, "c": 6.611, "beta": 130.28}, "sites": [["Pd", "4i", 0.2423, 0, 0.1182], ["In", "4i", 0.4506, 0, 0.6727], ["In", "8j", 0.2224, 0.3024, 0.1945], ["Sn", "4i", 0.0721, 0, 0.3046]], "relaxed_in": "r²SCAN", "starting_structure": "a calculated one from the Alexandria database"}, "ground_state": {"method": "r²SCAN", "program": "our DFT code", "energy_above_hull_meV_per_atom": 113, "magnetic_order": "none"}, "run_times": {"this_property": ["Our DFT code, r²SCAN single point with Bader charges (10 atoms, 360 k-points): 23 s on 16 vCPUs (Intel Xeon)."]}}